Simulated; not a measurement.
{"formula": "Bi3Se4Br", "space_group": "C2/m", "property": "lattice thermal conductivity", "of": {"temperature_K": 300}, "method": {"name": "the phonons' Boltzmann equation with three-phonon, four-phonon and isotope scattering, and wave-like tunnelling between branches, on forces from r²SCAN+rVV10", "program": "The DFT code, phono3py 4.13 and FourPhonon 1.3, with our own scripts for the force constants", "known_error": "In our test of r²SCAN near 300 K on 44 crystals that are bonded in three dimensions, it lay typically 13% above single crystals' measured values and 50% above polycrystals', and one in ten was off by a factor of 2."}, "notes": ["The crystal is taken as perfectly ordered, and any mixing of its elements on one kind of site, as in a solid solution, would usually lower the conductivity, and greatly if their masses differ widely.", "The conductivity is a mean over directions, for the perfect lattice as it is at 0 K, whether or not that survives to this temperature.", "The force constants were fitted to the forces in 86 randomly displaced supercells, with Born charges found by perturbation theory with r²SCAN.", "The strongest bonds set the cubic forces' share, which says little of a loosely held atom.", "The carriers' medians are weighted by the heat that each mode carries, and that of the free path needn't be the product of the other two. These medians follow whichever modes still carry the heat, so more scattering can raise them.", "The carriers' speed along a direction is only its part that way, and the figures that name no direction are of the mean.", "Branches are counted from the lowest at each wavevector.", "The phonons' mesh has 450 wavevectors, and a listed mode's share of the heat is that of all its equivalent wavevectors together. The modes nearest Γ also stand for the longer waves that the mesh misses, so their shares, and those of the lowest frequencies, depend on the mesh.", "Tunnelling between branches is in the conductivity, and is left out of the shares of the heat and of the medians.", "An element's sites are numbered in the order in which the structure lists them.", "Wavevectors q are in the reciprocal axes of the conventional cell.", "The vibrations are calculated without spin–orbit coupling, which can shift them with such heavy atoms.", "The remaining notes are on the crystal's structure and ground state.", "Without spin–orbit coupling, the gap in r²SCAN+rVV10 of a compound of Pb, Bi or Po can be far wider than the real one, as it is in PbTe and Bi₂Te₃.", "With spin–orbit coupling a gap in r²SCAN+rVV10 is usually too narrow, so it needn't be nearer the real one than the gap without."], "structure": {"cell": {"a": 20.664, "b": 4.077, "c": 12.048, "beta": 114.8}, "sites": [["Bi", "4i", 0.09, 0, 0.4664], ["Bi", "4i", 0.1489, 0, 0.9116], ["Bi", "4i", 0.3271, 0, 0.7624], ["Se", "4i", 0.0755, 0, 0.2284], ["Se", "4i", 0.2538, 0, 0.1424], ["Se", "4i", 0.3111, 0, 0.4765], ["Se", "4i", 0.4168, 0, 0.0095], ["Br", "4i", 0.4558, 0, 0.3337]], "relaxed_in": "r²SCAN+rVV10", "starting_structure": "a calculated one from the Materials Project"}, "values": {"conductivity_W_per_m_K": 0.85, "conductivity_by_axis_W_per_m_K": {"a": 0.54, "b": 1.4, "c": 0.65}, "principal_conductivities_W_per_m_K": [0.46, 0.66, 1.4], "isotopically_pure_conductivity_W_per_m_K": 0.85, "conductivity_in_100_nm_grains_W_per_m_K": 0.69, "conductivity_by_axis_within_one_100_nm_grain_W_per_m_K": {"a": 0.42, "b": 1.2, "c": 0.49}, "frequency_below_which_heat_is_carried_in_100_nm_grains_cm-1": {"50%": 30, "90%": 83}, "percent_of_heat_by_the_lowest_three_branches_in_100_nm_grains": 54, "lattice_thermal_diffusivity_mm2_per_s": 0.6, "isochoric_heat_capacity_MJ_per_m3_K": 1.4, "heat_carriers": {"median_free_path_nm": 16, "median_speed_km_per_s": 1.2, "median_lifetime_ps": 12, "percent_of_heat_capacity_that_carries_half_the_heat": 1.1}, "heat_carriers_along_the_best_direction": {"median_speed_km_per_s": 0.95, "median_lifetime_ps": 7.2, "percent_of_heat_capacity_that_carries_half_the_heat": 2.1}, "heat_carriers_along_the_worst_direction": {"median_speed_km_per_s": 1.0, "median_lifetime_ps": 24, "percent_of_heat_capacity_that_carries_half_the_heat": 0.15}, "frequency_below_which_heat_is_carried_cm-1": {"50%": 23, "90%": 72}, "percent_of_heat_by_frequency_cm-1": {"0 to 20": 41, "20 to 40": 30, "40 to 60": 15, "60 to 80": 6, "80 to 100": 2, "100 to 120": 1, "120 to 140": 1, "over 140": 5}, "percent_of_heat_by_branch": {"1": 20, "2": 24, "3": 20, "4": 3, "5": 3, "6": 2, "7 to 48": 28}, "modes_that_carry_the_most_heat": [{"branch": 3, "at": "q = (0, 1/15, 0)", "equivalent_wavevectors": 2, "frequency_cm-1": 17, "speed_km_per_s": 3.0, "lifetime_ps": 40, "percent_of_heat": 3.7}, {"branch": 3, "at": "q = (0, 0, 1/5)", "equivalent_wavevectors": 2, "frequency_cm-1": 17, "speed_km_per_s": 2.7, "lifetime_ps": 40, "percent_of_heat": 3.0}, {"branch": 3, "at": "q = (1/3, 0, 0)", "equivalent_wavevectors": 2, "frequency_cm-1": 14, "speed_km_per_s": 2.3, "lifetime_ps": 49, "percent_of_heat": 2.7}, {"branch": 2, "at": "q = (1/3, 0, −1/5)", "equivalent_wavevectors": 2, "frequency_cm-1": 9, "speed_km_per_s": 1.6, "lifetime_ps": 70, "percent_of_heat": 1.9}, {"branch": 2, "at": "q = (0, 1/15, 1/5)", "equivalent_wavevectors": 4, "frequency_cm-1": 15, "speed_km_per_s": 1.6, "lifetime_ps": 39, "percent_of_heat": 1.9}, {"branch": 3, "at": "q = (1/3, 1/15, 0)", "equivalent_wavevectors": 4, "frequency_cm-1": 21, "speed_km_per_s": 2.5, "lifetime_ps": 17, "percent_of_heat": 1.9}, {"branch": 3, "at": "q = (1/3, 0, −1/5)", "equivalent_wavevectors": 2, "frequency_cm-1": 19, "speed_km_per_s": 2.7, "lifetime_ps": 24, "percent_of_heat": 1.8}, {"branch": 2, "at": "q = (1/3, 1/15, 0)", "equivalent_wavevectors": 4, "frequency_cm-1": 12, "speed_km_per_s": 1.6, "lifetime_ps": 36, "percent_of_heat": 1.7}], "heat_capacity_weighted_anharmonic_linewidth_percent_of_frequency": 3.1, "cubic_forces_at_classical_thermal_displacements_percent_of_harmonic": 18, "four_phonon_percent_of_heat_carrying_phonons_scattering": 12, "tunnelling_percent_of_conductivity": 15}, "ground_state": {"method": "r²SCAN+rVV10", "program": "dft", "energy_above_hull_meV_per_atom": 4, "magnetic_order": "none"}, "notes_on_the_results": {"notes": ["The direction of the lowest principal value lies 15° from the normal to b and c.", "The conductivity would be 13% higher without four-phonon scattering, and 1% lower in the relaxation-time approximation.", "Our own correction for the longest sound waves, which phono3py's mesh samples poorly, gives 11% of the conductivity.", "The grains' walls are taken to scatter every phonon. The conductivity in grains includes 0.13 W/(m K) of tunnelling, which was calculated again with the walls' scattering added to the modes' widths. The values by axis within one grain include tunnelling.", "Tunnelling isn't calculated again for the mean values without four-phonon scattering and with one isotope of each element, but is held at 0.13 W/(m K).", "By the fitted force constants, the lowest optical mode at Γ is 31 cm⁻¹, moving the atoms mostly along b, with 81% of its kinetic energy on Bi (44% on Bi3 and 37% on Bi1) and 17% on Se; and the lowest mode of the waves that double the cell, at q = (0, 0, 1/2), is 13 cm⁻¹, moving the atoms mostly along b, with 67% of its kinetic energy on Bi (32% on Bi2 and 26% on Bi3) and 31% on Se (11% on Se4 and 10% on Se2). Under 40 cm⁻¹ the fit can be off by tens of cm⁻¹, and can hide a weak instability. A mode can be low because its atoms are heavy, so these shares needn't show which atom is held most loosely.", "A separate calculation of its harmonic spectrum, by frozen waves, found no imaginary mode at its own wavevectors."]}, "run_times": {"this_property": ["Drawing of randomly displaced supercells: 1 s on 4 vCPUs (AMD EPYC).", "r²SCAN+rVV10 single point, 86 runs: from 30 s (48 atoms, 4 k-points) to 6.8 min (80 atoms, 2×2×2 k-mesh) on 4 vCPUs, summing to 2.3 h.", "r²SCAN+rVV10 single point, 2 runs (80 atoms): 4 s (2×2×2 k-mesh) and 4 s (12 k-points) on one H100 GPU.", "r²SCAN+rVV10 single point, 2 runs (80 atoms): 47 s (2×2×2 k-mesh) and 75 s (12 k-points) on 16 vCPUs (AMD EPYC).", "r²SCAN DFPT permittivity and Born charges with their ground state (16 atoms, 60 k-points, further k-points of its own for the field's response): 4.2 min on 4 vCPUs (Intel Xeon 6975P-C).", "phono3py and FourPhonon, phonon Boltzmann transport with three-phonon scattering and randomly sampled four-phonon processes, after a fit of force constants to given forces (16 atoms, 450 three-phonon q-points): 6.3 min on 16 vCPUs (AMD EPYC).", "Together these used 12 vCPU-hours and 8 s of an H100."]}}